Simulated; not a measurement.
{"molecule": "AsCl2Br", "what": "The cross section and rate for the ionisation of bromodichloroarsine by electrons, with its polarisability, in the gas", "formula": "AsBrCl2", "about": "Each species is calculated as one molecule in vacuum, in its lowest form found. Molecules are chosen to fill series, and some have never been made.", "series": ["The ions of MCl2Br, in the gas", "The ions of AsBrX2, in the gas", "The ions of AsCl2X, in the gas", "The ions of AsClₙBr, in the gas", "The ions of AsCl₃₋ₙBrₙ, in the gas"], "method": {"structure": "The lowest form found of the neutral, a singlet, from starts that the learned potential OrbMol-v2 proposed. It was relaxed in ωB97X-D3(BJ), in PySCF.", "cross_section": "The binary-encounter-Bethe (BEB) model of Kim and Rudd (Phys. Rev. A 50, 3954), a formula with no fitted constant, on the binding and kinetic energies of Hartree–Fock orbitals from PySCF 2.15.1. Those are in def2-TZVP. The level with the largest share (94%) of the orbital that ωB97X-D3(BJ)'s ion lacks is moved to ωB97M-V's vertical ionisation energy, as is any that lies above that, and the others keep Hartree–Fock's energies, which are often too deep. The rates depend strongly on those levels, so they're rougher than the peak. It's the total over all the ions that a collision gives, but leaves out excitation followed by autoionisation. Orbitals of like energies are listed together. Atoms beyond Ne have that basis uncontracted, and SBKJC core potentials, after Huo and Kim (Chem. Phys. Lett. 319, 576). Ionisation from those cores is left out.", "on_G₀W₀'s_levels": "The same sum, on ωB97X-D3(BJ)'s orbitals in that basis, with their binding energies from PySCF's G₀W₀ (density-fitted, by analytic continuation), and with no level moved. Each estimates a band of the photoelectron spectrum, without spin–orbit coupling, though beyond about 20 eV a real band often breaks up into satellites. Levels that DFT puts deeper than 40 eV only keep DFT's energies, and are marked so. A level's make-up is Löwdin's, in the free atoms' orbitals.", "dipole_and_polarisability": "ωB97M-V without its VV10 term, in PySCF, with all electrons in x2c-TZVPPall and diffuse functions. The polarisability is the electronic part alone, from the dipole in small static fields."}, "checks_against_measurements": ["On 13 measured peak cross sections of main-group molecules (etchants, CO2 and halides of Si, Ga, Ge and Sn), BEB on Hartree–Fock's levels is off by a mean of 1.54 Å² (20.6%), and it misses the limits that were set beforehand (20% in values, 50% in their differences, and 85% of those with the right sign). Its mean signed error is -9.8%, and its largest is 3.71 Å². Its differences between related molecules are 38% off, and 10 of the 11 that are clearly not zero have the right sign. On those 13, BEB on G₀W₀'s levels is off by 22.7%, and misses the limits too. On 7 more (alcohols, oxides of nitrogen and C2H2), which are too few to judge, the two are off by 12.5% and 20.6%, or 16.1% and 19.5% with a rough value for SiMe4.", "The rates, and the cross sections away from the peak, aren't checked.", "On 240 measured photoelectron bands up to 20 eV, of 50 small closed-shell molecules with no metal (matched in order), G₀W₀ is off by a mean of 0.24 eV (1.6%) and at most 1.0 eV, which passes the limit of 3% that was set beforehand. On 58 measured first bands of closed shells, many with heavy atoms, G₀W₀ is off by a mean of 0.15 eV (1.3%) and at most 0.5 eV, which passes the limit of 3% that was set beforehand. Radicals' aren't checked.", "On 16 measured polarisabilities (of hydrides, halides, three metallocenes and OsO4), ωB97M-V is off by a mean of 0.31 Å³ (3.6%), which passes the limit of 6% that was set beforehand, as do its trends. It had no case like this one, so this counts as unchecked."], "vertical_ionisation_energy_eV": {"ωB97M-V": 10.48, "PBE0-D3(BJ)": 10.34, "r²SCAN-D4": 10.25, "B2GP-PLYP-D3(BJ)": 10.43, "CCSD(T)": 10.49}, "Hartree–Fock_orbitals_[binding_eV,kinetic_eV,electrons]": [[10.9, 20.3, 2, "moved to the ionisation energy"], [11.8, 20.3, 4], [12.7, 24.8, 2], [13.3, 21.9, 4], [14.7, 18.1, 2], [15.2, 18.6, 2], [15.6, 20.7, 2], [21.7, 15.2, 2], [28.6, 13.4, 2], [29.9, 14.8, 2], [31.3, 11.8, 2]], "BEB_cross_section_Å²": {"12 eV": 0.273, "15 eV": 1.87, "20 eV": 5.29, "30 eV": 9.56, "50 eV": 12.8, "70 eV": 13.2, "100 eV": 12.5, "200 eV": 9.5, "500 eV": 5.37, "1000 eV": 3.2}, "its_peak": {"eV": 66, "Å²": 13.2}, "BEB_rate_coefficient_for_Maxwellian_electrons_m³_per_s": {"kT = 2 eV": {"value": 2.7e-16, "with_the_methods'_highest_and_lowest_ionisation_energies": [2.6e-16, 2.8e-16]}, "kT = 3 eV": {"value": 2.5e-15, "with_the_methods'_highest_and_lowest_ionisation_energies": [2.5e-15, 2.6e-15]}, "kT = 5 eV": {"value": 1.8e-14, "with_the_methods'_highest_and_lowest_ionisation_energies": [1.8e-14, 1.8e-14]}, "kT = 10 eV": {"value": 9.5e-14, "with_the_methods'_highest_and_lowest_ionisation_energies": [9.5e-14, 9.6e-14]}}, "on_G₀W₀'s_levels": {"G₀W₀_levels_[binding_eV,kinetic_eV,electrons,make-up]": [[10.6, 21.1, 2, "34% Br 4p, 32% Cl 3p"], [11.2, 20.9, 4, "70% Br 4p, 28% Cl 3p"], [11.9, 24.9, 2, "97% Cl 3p"], [12.5, 21.9, 4, "81% Cl 3p"], [13.7, 17.5, 2, "56% Cl 3p, 27% As 4p"], [14.3, 18.5, 2, "40% Cl 3p, 29% Br 4p"], [14.7, 20.7, 2, "67% Cl 3p, 22% As 4p"], [19.7, 15.5, 2, "45% As 4s"], [24.7, 13.8, 2, "74% Br 4s"], [25.4, 14.9, 2, "89% Cl 3s"], [26.7, 11.4, 2, "58% Cl 3s, 23% As 4s"]], "BEB_cross_section_Å²": {"12 eV": 0.433, "15 eV": 2.58, "20 eV": 6.36, "30 eV": 11.1, "50 eV": 14.4, "70 eV": 14.7, "100 eV": 13.8, "200 eV": 10.4, "500 eV": 5.83, "1000 eV": 3.47}, "its_peak": {"eV": 64, "Å²": 14.8}, "BEB_rate_coefficient_for_Maxwellian_electrons_m³_per_s": {"kT = 2 eV": 3.5e-16, "kT = 3 eV": 3.2e-15, "kT = 5 eV": 2.2e-14, "kT = 10 eV": 1.1e-13}, "agreement": "Its first level, at 10.58 eV, is 1% above ωB97M-V's vertical ionisation energy without its spin–orbit shift. Its peak is 12% above that on Hartree–Fock's levels, and its rate at kT = 3 eV is 28% above theirs."}, "in_ωB97M-V": {"dipole_moment_D": 1.52, "mean_polarisability_Å³": 12.3}, "atoms_in_ωB97X-D3(BJ)_Å": "As 0.000 0.000 0.000; Cl 1.834 1.095 0.301; Cl -0.777 1.124 -1.669; Br 0.852 -1.814 -1.155", "run_times": ["ωB97X-D3(BJ) relaxations of a neutral species, with its vibrations, and its single points in four functionals and with spin–orbit coupling, and its ions at that structure, its Hartree–Fock orbitals and its dipole in small fields, in PySCF (4 atoms): 569 s on 4 vCPUs (AMD EPYC).", "ωB97X-D3(BJ) single points of a neutral and its cation, with the neutral's Hartree–Fock orbitals and G0W0 levels, in PySCF (4 atoms): 55 s on 4 vCPUs (AMD EPYC)."]}